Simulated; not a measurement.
{"material": "amorphous B₆₁C₂₁N₁₈ at 2.033 g/cm³", "family": "covalent amorphous films", "design": {"base": "B", "second": "C", "second_percent": 21, "third": "N", "third_percent": 18, "fourth": null, "fourth_percent": 0, "packing": 67}, "nominal_atomic_percent": {"B": 61.0, "C": 21.0, "N": 18.0}, "method": "Learned potentials (NEPs) cooled 6 melts of about 100 atoms (starting temperature 3200 to 3700 K) at 7 to 32 K/ps, at the design's density. Of several coolings of each, the amorphous one of lowest energy was annealed by the learned potential PET-MAD. The amorphous ones were 6 from NEP89. r²SCAN+rVV10 then relaxed each glass's atoms at 0 K. Springs hindered gas molecules from forming while it was hot, and where there is Si they also hinder any O from bonding to C or H. The density is an input. So fast a quench leaves far more dangling bonds than a real film has, and the composition may really crystallise or unmix. VASP then calculated the cells in r²SCAN+rVV10 at one k-point, without spin. A cell counts as relaxed if no force is over 0.15 eV/Å. A learned potential proposes how the ions follow a strain or a field, and directions in which it slides are pinned. That can leave one cell's modulus a fifth too high. The moduli are Voigt's averages, an upper bound. Neighbours are counted within 0.4 Å of the sum of their covalent radii but not across four-membered rings, and their means are over the atoms other than hydrogen. The mean bond length averages each kind of bond's median, and leaves out bonds to hydrogen. The formation energy is from the elements' crystals and molecules, whose runs had their own cutoff and k-meshes, with no correction. The electrons' responses are plain r²SCAN's. The spectrum is of independent electrons on a finer mesh, with the empty bands raised by HSE06's shift. The index is at 633 nm, from ε∞ in a finite field, with that spectrum's dispersion. A defect's absorption can pull a cell's index below √ε∞.", "check_against_measurements": {"summary": "Against measurements on deposited films, at their measured densities, this method's mean error, and its root-mean-square error in a change, were: Young's modulus 15% high and 31% (9 cases, and 4 with no value); index 31% high and 76% (10 cases, and 7 with no value); dielectric constant κ 4% low and 23% (13 cases, and 1 with no value). Over amorphous materials of all sorts, they were 1% high and 2% for 50 bond lengths, and 1% high and 13% for 53 coordination numbers. The index did no better than predicting no change. No formation energy or thermal conductivity was compared.", "properties": {"Young's modulus": {"bar": "missed, with an error in a change of 31%, against a bar of 22% and 143% for predicting no change", "least_change_taken_as_resolved": "37%"}, "dielectric constant κ": {"bar": "missed, with an error in a change of 23%, against a bar of 15% and 40% for predicting no change", "least_change_taken_as_resolved": "27%"}, "mean bond length": {"bar": "missed, with an error in a change of 2.7% among films, against a bar of 2% and 22% for predicting no change", "least_change_taken_as_resolved": "4%"}, "mean coordination number": {"bar": "missed, with an error in a change of 13% (15% among films), against a bar of 10% and 69% for predicting no change", "least_change_taken_as_resolved": "17%"}}, "failed": {"refractive index": "an error in a change of 76%, against a bar of 3.5% and 18% for predicting no change"}}, "density_g_per_cm3": {"mean": 2.033, "standard_error": 0.0, "cells": 6}, "youngs_modulus_gpa": {"mean": 204.802, "standard_error": 4.777, "cells": 6}, "refractive_index": {"mean": 2.784, "standard_error": 0.098, "cells": 2}, "mean_coordination": {"mean": 3.733, "standard_error": 0.033, "cells": 6}, "mean_bond_length_angstrom": {"mean": 1.611, "standard_error": 0.003, "cells": 6}, "formation_energy_ev_per_atom": {"mean": -0.1, "standard_error": 0.013, "cells": 6}, "pressure_gpa": {"mean": -4.127, "standard_error": 0.856, "cells": 6}, "reuss_lower_bound_on_youngs_modulus_gpa": 181.908, "neighbours": {"B": {"B": {"number": 1.798, "median_distance_angstrom": 1.795}, "C": {"number": 1.213, "median_distance_angstrom": 1.592}, "N": {"number": 0.891, "median_distance_angstrom": 1.464}}, "C": {"B": {"number": 3.524, "median_distance_angstrom": 1.592}, "C": {"number": 0.286, "median_distance_angstrom": 1.405}, "N": {"number": 0.024, "median_distance_angstrom": 1.456}}, "N": {"B": {"number": 3.019, "median_distance_angstrom": 1.464}, "C": {"number": 0.028, "median_distance_angstrom": 1.456}}}, "notes_on_the_results": {"remarks": ["Cell 1 gave no ions' response. The learned potential, which proposes the ions' moves, kept sliding into other minima.", "Cell 2 gave no response to a field. The electrons didn't reach self-consistency.", "Cell 3 gave no response to a field. The electrons didn't reach self-consistency.", "HSE06's highest filled and lowest empty levels at Γ, which may be a defect's, lie 1.24, 0.97, 0.68, 1.19 eV apart in the cells. It puts the six levels on each side of the gap 0.60 eV further apart, on average, than r²SCAN does.", "The cells' own indices are 2.889, 2.694.", "These cells' mean spectrum absorbs at the index's wavelength (α is about 100,000 cm⁻¹), so that figure is the real part."]}, "run_times": ["melt and quenches on learned NEPs in LAMMPS, and an anneal on PET-MAD-S 1.6, 6 runs (99 to 101 atoms): 5,552 to 5,737 s each on 4 vCPUs (AMD EPYC).", "r²SCAN+rVV10 relaxation in VASP, 6 runs (99 to 101 atoms): 364 to 812 s each on 16 vCPUs (AMD EPYC, Intel Xeon).", "r²SCAN response to a field in VASP, 2 runs (99 to 101 atoms): 940 to 1,188 s each on 16 vCPUs (AMD EPYC, Intel Xeon).", "r²SCAN response to a field in VASP (again, by damped steps, as the Born charges had missed their sum rule) (99 atoms): 3,797 s on 16 vCPUs (AMD EPYC).", "r²SCAN+rVV10 force constants in VASP, with no result: 470 s on 16 vCPUs (AMD EPYC).", "r²SCAN+rVV10 elastic constants in VASP, 6 runs (99 to 101 atoms): 669 to 1,065 s each on 16 vCPUs (AMD EPYC, Intel Xeon).", "HSE06 levels in VASP, 4 runs (99 to 101 atoms): 57 to 91 s each on 16 vCPUs (AMD EPYC, Intel Xeon).", "r²SCAN optical spectrum in VASP, 4 runs (99 to 101 atoms): 222 to 393 s each on 16 vCPUs (AMD EPYC, Intel Xeon).", "r²SCAN response to a field in VASP, with no result, 2 runs: 2,737 to 2,810 s each on 16 vCPUs (AMD EPYC).", "r²SCAN+rVV10 force constants in VASP (101 atoms): 579 s on 16 vCPUs (AMD EPYC)."]}